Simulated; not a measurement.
{"formula": "Cu3NbSe3S", "space_group": "R3m", "property": "effective masses", "method": {"name": "r²SCAN without spin–orbit coupling or phonons, as the bare bands' conductivity masses, averaged over each edge's carriers at 300 K", "program": "The DFT code and BoltzTraP2 26.3.1", "known_error": "In our tests against HSE06 with spin–orbit coupling, r²SCAN's mean masses were 8% off for the electrons of 12 semiconductors and 13% off for the holes of nine, which were mostly too light."}, "notes": ["A carrier's mass is the harmonic mean over directions.", "The distance to the next band is the least at one k-point, among the states within 0.1 eV of the edge.", "Coordinates of k are in the reciprocal axes of the conventional cell.", "The remaining notes are on the crystal's structure and ground state.", "r²SCAN puts Cu's and Ag's filled d levels too high, so such a compound's gap is typically 0.6 to 1.1 eV too narrow, and can close."], "values": {"electron_mass_mₑ": 1.2, "electron_masses_by_direction_mₑ": {"in the ab plane": 1.1, "along c": 1.3}, "electron_density_of_states_mass_mₑ": 2.5, "effective_density_of_conduction_states_at_300_K_per_cm3": 1e+20, "conduction_bottom_at": "zone-boundary point k = (0.5, 0, 0.5)", "distance_to_the_next_conduction_band_eV": 0.49, "hole_mass_mₑ": 0.89, "hole_masses_by_direction_mₑ": {"in the ab plane": 0.85, "along c": 0.96}, "hole_density_of_states_mass_mₑ": 1.0, "effective_density_of_valence_states_at_300_K_per_cm3": 2.7e+19, "valence_top_at": "zone-boundary point k = (0, 0, 1.5)", "distance_to_the_next_valence_band_eV": 0.02}, "structure": {"cell": {"a": 7.883, "c": 9.884}, "sites": [["Cu", "9b", 0.1635, 0.8365, 0], ["Nb", "3a", 0, 0, 0.1702], ["Se", "9b", 0.1693, 0.8307, 0.2502], ["S", "3a", 0, 0, 0.9359]], "relaxed_in": "r²SCAN", "starting_structure": "a calculated one from the Open Quantum Materials Database"}, "ground_state": {"method": "r²SCAN", "program": "dft", "energy_above_hull_meV_per_atom": 0, "magnetic_order": "none"}, "run_times": {"this_property": ["r²SCAN single point with band energies (8 atoms, 54 k-points, bands at 58 k-points): 15 s on 4 vCPUs (AMD EPYC).", "r²SCAN single point with band energies, 4 runs (8 atoms, 54 k-points): from 11 s (bands at 320 k-points) to 21 s (bands at 281 k-points) on 16 vCPUs (AMD EPYC), summing to 60 s.", "BoltzTraP2, band interpolation and Boltzmann transport (8 atoms, 5 bands, 555 irreducible k-points): 6 s on 4 vCPUs (AMD EPYC).", "Together these used 17 vCPU-minutes."]}}